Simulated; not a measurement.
{"series": "XPS lines: Impurities in place of the oxide's cation at interface 1, in a stack of amorphous SiO₂ between Ru(0001) electrodes with 1.1 more O per nm², by the element", "what_changes": "the element. The atom with the hole differs too, as each member says", "about": "These values are gathered from the members' own records, and the series may have further members that aren't given here. A pair of members is compared in the methods that have both. The methods disagree on it if two put it in opposite orders, each by more than any stated margin, and it's otherwise too close to tell if one is within that margin. Signs are counted likewise. A percentage is null where the mean size is within the margin. Agreement between methods doesn't show that they're right.", "quantities": [{"quantity": "the change that the defect makes in an atom's O 1s binding energy, in eV", "methods_and_checks": ["XPS binding energies by ΔSCF in VASP 6.6.1, with plane waves to 420 eV and PAW potentials, in the meta-GGA r²SCAN, the meta-GGA LAK and the GGA PBEsol, each self-consistent. A binding energy is the total energy with one core electron taken from one atom, less the ground state's, with the atoms held. The valence electrons relax about the hole. The hole is spherical and has no spin, and the other core electrons are frozen, so there are no multiplets, spin–orbit splittings, satellites or widths. The structures were relaxed beforehand in our DFT code's r²SCAN. The runs have the one k-point (¼, ¼, 0), 0.2 eV of Gaussian smearing and no spin. The electron goes to the Fermi level, so the cell stays neutral. The hole's periodic images are removed by this study's own model of a Gaussian charge between grounded plates, with the oxide's calculated optical permittivity. The metal's electrons screen the hole, partly on its own atom, whose gain is counted in the bands within about 1 eV of the Fermi level. Holes are made only in the metal and within about 5.5 Å of it, since in so small a cell a further one and its images can pull the oxide's conduction band down to the Fermi level. The defect has the lowest form that a search found near its site, from starts that were built by rule or proposed by learned potentials. It's named as it was built, and its bonds show what it became. Only a few of the added and near atoms have a hole. Most near ones were picked for a bond to an added atom or for the largest change of their potential in our DFT code, so they aren't typical. The Fermi level sets its charge. Its own images are removed by that model too, with the static permittivity and a charge that is fitted to the far atoms' levels. Each binding energy is calculated as a difference from the same line in a gas, and put on an absolute scale by the measured O 1s at 539.9 eV in H₂O (as given in Huang, J. Chem. Theory Comput., 20, 7990, 2024). A shift uses no measured value. Against measurements, this study's HSE06 values (r²SCAN's at metals) were off on average by 0.32 eV (28.4%) in 55 shifts of atoms at interfaces or defects (with the right sign in 50 of the 51 of 0.3 eV or more), 0.33 eV (12.1%) in 16 shifts between layers (with the right sign in 16 of the 16 of 0.3 eV or more) and 0.42 eV (42% of a typical shift of 1 eV) in 38 lines counted from another element's or from a metal's Fermi level. Our marks are 25% with nine right signs in ten for each of the first two groups, and 0.5 eV for the third. By those, the first misses. Without GeO₂'s values, whose miss led us to change Ge's PAW file, the first group was 0.29 eV (26.6%) off, and the first misses. 49 more measured values have no calculated one. A measured peak's assignment to a bonding is itself often inferred, and some were measured on another shell, as Ga's and Ge's 3d. Of the shifts in the first two groups, O's 12 were 0.50 eV (32.1%) off. As a test of the frozen core, HSE06's shifts between gas molecules were set against all-electron ΔSCF in PySCF: O 1s was, on average over 15 shifts, 0.02 eV (1%) off. Each value is one atom's, in one small model, and atoms of one bonding differ by a few tenths of an eV in a glass. The core is frozen but for the hole."], "members": [{"member": "La in place of Si (built at Si127), 2.8 Å into the amorphous SiO₂ from the electrode's outer plane at interface 1: O139, bonded to the added La, with bonds to one La and one Si", "r²SCAN": -1.99, "LAK": -2.02, "PBEsol": -1.92}, {"member": "La in place of Si (built at Si127), 2.8 Å into the amorphous SiO₂ from the electrode's outer plane at interface 1: O184, bonded to the added La, with bonds to one La and one Si", "r²SCAN": -1.94, "LAK": -1.96, "PBEsol": -1.86}, {"member": "Nb in place of Si (built at Si127), 2.5 Å into the amorphous SiO₂ from the electrode's outer plane at interface 1: O165, bonded to the added Nb, with bonds to three Ru and one Nb", "r²SCAN": 0.0, "LAK": -0.08, "PBEsol": 0.08}, {"member": "Nb in place of Si (built at Si127), 2.5 Å into the amorphous SiO₂ from the electrode's outer plane at interface 1: O181, bonded to the added Nb, with bonds to one Nb and one Ru", "r²SCAN": 0.46, "LAK": 0.46, "PBEsol": 0.45}, {"member": "Ti in place of Si (built at Si127), 2.6 Å into the amorphous SiO₂ from the electrode's outer plane at interface 1: O139, bonded to the added Ti, with bonds to one Si and one Ti", "r²SCAN": -1.35, "LAK": -1.35, "PBEsol": -1.31}, {"member": "Ti in place of Si (built at Si127), 2.6 Å into the amorphous SiO₂ from the electrode's outer plane at interface 1: O184, bonded to the added Ti, with bonds to one Si and one Ti", "r²SCAN": -1.35, "LAK": -1.34, "PBEsol": -1.3}], "agreement": {"margin": 0.1, "all methods": {"on_each_member's_sign": {"agree": 5, "disagree": 0, "too_close_to_tell": 1}, "on_each_pair's_order": {"agree": 13, "disagree": 0, "too_close_to_tell": 2}}, "LAK against r²SCAN": {"on_each_member's_sign": {"agree": 5, "disagree": 0, "too_close_to_tell": 1}, "on_each_pair's_order": {"agree": 13, "disagree": 0, "too_close_to_tell": 2}, "mean_difference": -0.02, "mean_absolute_difference_as_percent_of_the_mean_size": 2.0, "mean_absolute_difference_in_changes_between_members_as_percent_of_their_mean_size": 3.1}, "PBEsol against r²SCAN": {"on_each_member's_sign": {"agree": 5, "disagree": 0, "too_close_to_tell": 1}, "on_each_pair's_order": {"agree": 13, "disagree": 0, "too_close_to_tell": 2}, "mean_difference": 0.0517, "mean_absolute_difference_as_percent_of_the_mean_size": 4.7, "mean_absolute_difference_in_changes_between_members_as_percent_of_their_mean_size": 3.3}}}]}